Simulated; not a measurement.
{"formula": "MgCd2PuO6", "space_group": "R3", "property": "magnetic ground state among collinear orders", "method": {"name": "r²SCAN", "program": "dft", "known_error": "On compounds of Ce, Yb and the actinides in our tests, it told rightly whether a magnet has a net moment or is an antiferromagnet in 29 of 41, and gave moments to 30 of 43 that have no magnetic order."}, "notes": ["The moments are spins alone, and a site's is that within a sphere whose radius is about 0.4 of its atom's shortest bond.", "A label such as O1 counts that element's sites, in the structure's order.", "The values with spin–orbit coupling rest on a further run, with no atom moved and the spins started along c. All the others leave it out. A small change in an actinide's spin doesn't show that the coupling matters little.", "A partly filled 5f shell has several states in r²SCAN, and a calculation can end in one that is up to 0.1 eV per atom above the lowest, with another gap and another ranking of the magnetic orders.", "The moments on plutonium are the spins alone, without the orbital moment, which opposes the spin and is usually as large or larger. The real moments on plutonium, and their order, may be quite different, or they may vanish.", "r²SCAN puts the filled 5f levels of plutonium too high and the empty ones too low, so the real gap may be much wider than r²SCAN's, as it was by 1.5 to 2 eV in our tests of three dioxides."], "caution": "Some of these results are doubtful; see the notes after them.", "values": {"magnetic_order": "ferromagnetic", "kind_of_order_is_decided_in_this_method": false, "net_moment_μB_per_formula_unit": 2.0, "magnetisation_T": 0.18, "site_moments_μB": {"Pu": 2.08, "O1": -0.08, "O2": -0.08}, "with_spin_orbit": {"sizes_of_spin_moments_μB": {"Pu": 0.01}, "net_spin_moment_μB_per_formula_unit": 0.01}, "without_it_on_the_same_k_points": {"sizes_of_spin_moments_μB": {"Pu": 2.08}, "net_spin_moment_μB_per_formula_unit": 2.0}, "list_of_orders": [{"order": "parallel spins", "energy_meV_per_magnetic_atom": 0}, {"order": "spins opposed in none of the Pu–Pu pairs at 5.53 Å and all at 5.75 Å", "energy_meV_per_magnetic_atom": 0.4}, {"order": "spins opposed in 2/3 of the Pu–Pu pairs at 5.53 Å and 1/3 at 5.75 Å", "energy_meV_per_magnetic_atom": 0.6}, {"order": "spins opposed in 2/3 of the Pu–Pu pairs at 5.53 Å and 2/3 at 5.75 Å", "energy_meV_per_magnetic_atom": 0.7}]}, "structure": {"cell": {"a": 5.529, "c": 14.338}, "sites": [["Mg", "3a", 0, 0, 0], ["Cd", "3a", 0, 0, 0.2237], ["Cd", "3a", 0, 0, 0.7255], ["Pu", "3a", 0, 0, 0.5029], ["O", "9b", 0.0069, 0.6131, 0.7579], ["O", "9b", 0.0147, 0.3975, 0.2581]], "relaxed_in": "r²SCAN", "starting_structure": "a calculated one from the Alexandria database"}, "ground_state": {"method": "r²SCAN", "program": "dft", "energy_above_hull_meV_per_atom": 27}, "notes_on_the_results": {"notes": ["By their coarse meshes of k-points, the list's energies can be several meV off.", "The lowest orders that were compared lie within 1 meV per magnetic atom of each other, so in this method the crystal would order only below about 10 K, if at all, unless other pairs of spins couple more strongly.", "The magnetic order is undecided, since the lowest states are too close to rank with confidence. One of them has opposed spins and no net moment, and the values are for another.", "This is the lowest state found from five collinear starts. The list's distances and energies, per Pu, are from rougher runs with fewer k-points, on the structure relaxed from parallel spins. With the full k-points, and relaxed only where that promised a gain, the best other state lies 0.4 meV per Pu higher. The list leaves out the state without moments, which lies at +467.", "The moments vanish in a run with spin–orbit coupling, so the magnetic order that is given may exist only without it."]}}